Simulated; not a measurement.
{"subject": "a clean grain boundary", "material": "Ir (fcc)", "boundary": "Σ39 (111) twist boundary", "method": "Plane-wave PAW DFT in our DFT code, at 0 K, without vibrations or spin–orbit coupling. The cell is a periodic bicrystal of 169 atoms, with two equivalent boundaries about 15 Å apart. r²SCAN relaxed its atoms (to 0.01 eV/Å, from a shaken start in place of the program's test for saddles) and its third vector, with the other two held at r²SCAN's bulk lattice. The boundary's energy is the bicrystal's excess over the perfect crystal, on the same k-points in the plane. The work of separation is the energy to part one boundary into two faces in the same repeat, so it has no plastic work and no larger reconstruction. The faces are as the cut leaves them, and may keep part of the boundary. r²SCAN relaxed the faces on a coarser mesh, and their energy is on the bicrystal's. The values in PBEsol and RPBE are single points on r²SCAN's structures, scaled evenly to each method's own bulk volume. The bicrystal's mesh has 50 k-points, a Gaussian smearing of 0.15 eV is extrapolated to none, and the smooth cutoff's middle is 570 eV in r²SCAN, 450 eV in PBEsol and 450 eV in RPBE. The search for lower electronic states was on for these energies.", "search": "Potentials only proposed the structures. 1,487 trials, many with annealing, varied the grains' slide and the boundary's number of atoms, in one coincidence cell alone. Most ran on the learned potential NEP89, and the learned potential PET-MAD ranked the best. The first two searches, which were independent, ended on the same energy. r²SCAN relaxed 4 candidates, and this is the lowest that ended soundly, or the simplest within 0.003 J/m² plus 0.7% of it. The cut is the weakest that the potential found among 115 flat and wavy ones.", "lab_check": "This sort missed its lab check, of clean boundaries in metals. The median of three of our higher-energy boundaries stood for a polycrystal. The energies were measured hot, and ours are at 0 K. Works of separation are unchecked.", "our_tests": "These are of samples from all our crystals. Of 62 boundaries searched again, about three times as long and from other seeds, 4 fell by 3 to 5% in energy and no other by over 1%. In 30, grains 1.7 times as thick changed the energy by 1.3% on average (at most 6.5%), and the excess volume by 0.03 Å (10% of its mean). Relaxing 13 again, with no symmetry and the program's own tolerances and test for saddles, left 12 within 0.5%, while one grain of the other transformed. On six, VASP's r²SCAN was within 3% of our DFT code's in the work of separation, and in the energy within 4%, or 0.003 J/m² for a twin of 0.02.", "geometry": {"disorientation_deg": 32.2, "lower_grain's_directions": {"x": "[7-5-2]", "y": "[13-4]"}, "r²SCAN_lattice_constants_A": [3.845, 3.845, 3.845], "in_series": ["twist on (111), at 32.2° (the twist angle)"]}, "boundary_energy_J_m2": {"r²SCAN": 0.922, "PBEsol": 0.961, "RPBE": 0.828}, "work_of_separation_J_m2": {"r²SCAN": 4.16, "PBEsol": 4.43, "RPBE": 3.37}, "agreement": "The methods agree on the sign of the boundary's energy, and span 14% of r²SCAN's value. The methods agree on the sign of the work of separation, and span 25% of r²SCAN's value.", "r²SCAN_plain_faces": {"about": "r²SCAN relaxed the perfect crystal's slab, 14 Å thick or more and in its smallest repeat, at the flat cut on this plane that the potential found weakest. Where the grains' planes differ, it's the mean of their two slabs. The work to those faces is the work of that cleaving less the boundary's energy.", "work_of_cleaving_the_perfect_crystal_J_m2": 5.06, "work_of_separation_to_those_faces_J_m2": 4.14}, "r²SCAN_form": {"about": "A bond joins atoms within 3.28 Å. An atom is disturbed if its nearest shells, of twelve or more atoms, lie, as a root mean square, over a tenth of the shortest bond from their places in either grain. A hole's radius is the distance from its middle to the nearest nucleus. Counts are for one boundary.", "excess_volume_A3_per_A2": 0.13, "repeat_in_coincidence_cells": 1, "repeat's_area_A2": 83.2, "the_boundary's_plane_is": "no mirror or glide plane", "disturbed_atoms_per_nm2": 31.2, "net_bonds_missing_per_nm2": 10.8, "bonds_cut_in_separation_per_nm2": 36.0, "shortest_distances_A": {"bicrystal": {"Ir–Ir": 2.54}, "bulk": {"Ir–Ir": 2.72}}, "roomiest_hole's_radius_A": {"bicrystal": 1.99, "bulk": 1.92}}, "r²SCAN_sites": {"about": "The 10 most disturbed of the boundary's unlike sites, and then the bulk's.", "columns": ["element", "height_over_the_boundary_A", "in_each_repeat", "bonds", "shortest_bond_A", "mean_bond_A", "voronoi_volume_A3", "bader_charge_e"], "rows": [["Ir", -1.22, 3, 10, 2.54, 2.69, 14.8, 0.0], ["Ir", 1.24, 3, 12, 2.6, 2.77, 14.7, -0.02], ["Ir", 1.28, 3, 10, 2.54, 2.69, 14.8, 0.0], ["Ir", -1.19, 3, 11, 2.63, 2.7, 14.4, 0.0], ["Ir", 1.25, 3, 11, 2.64, 2.7, 14.4, 0.0], ["Ir", -1.18, 3, 12, 2.6, 2.77, 14.7, -0.01], ["Ir", -1.1, 3, 12, 2.64, 2.75, 14.7, -0.04], ["Ir", 1.07, 1, 12, 2.73, 2.76, 14.8, -0.05], ["Ir", 1.16, 3, 12, 2.63, 2.75, 14.7, -0.03], ["Ir", -1.04, 1, 12, 2.74, 2.76, 14.8, -0.05], ["Ir", "bulk", null, 12, 2.72, 2.72, 14.2, 0.0]]}, "r²SCAN_other_forms": [{"repeat_in_coincidence_cells": 1, "boundary_energy_J_m2": 1.147, "excess_volume_A3_per_A2": 0.13}], "r²SCAN_structure": {"about": "The relaxed bicrystal, in Cartesian Å. One boundary lies at z = 14.56, and the other at about -1.", "cell": [[8.489, 4.901, 0.0], [-8.489, 4.901, 0.0], [-4.569, -0.337, 29.121]], "atoms": ["Ir -1.98 7.94 0.04", "Ir 1.34 4.53 0.04", "Ir -3.28 3.36 0.05", "Ir 3.27 6.44 0.13", "Ir 3.89 3.76 0.13", "Ir -8.46 4.90 0.13", "Ir 1.95 1.86 0.13", "Ir 5.90 5.64 0.13", "Ir -5.89 4.17 0.13", "Ir 0.66 7.17 0.17", "Ir -0.65 2.63 0.17", "Ir -3.93 6.04 0.17", "Ir -0.21 4.16 2.29", "Ir -0.89 6.78 2.29", "Ir -2.82 4.89 2.29", "Ir 1.75 6.02 2.30", "Ir -3.48 7.55 2.30", "Ir -2.19 2.26 2.30", "Ir 4.35 5.28 2.31", "Ir 0.43 1.52 2.32", "Ir 2.39 3.39 2.32", "Ir -5.43 5.65 2.32", "Ir 1.08 8.67 2.32", "Ir -4.79 3.02 2.33", "Ir 6.97 4.52 2.33", "Ir 0.22 5.66 4.52", "Ir -1.74 3.77 4.52", "Ir -2.40 6.41 4.52", "Ir -5.00 7.16 4.53", "Ir 2.17 7.54 4.53", "Ir -4.35 4.53 4.53", "Ir -1.09 1.13 4.53", "Ir 0.87 3.02 4.53", "Ir -6.97 5.28 4.53", "Ir 2.83 4.90 4.54", "Ir -3.70 1.88 4.54", "Ir -0.44 8.29 4.54", "Ir 5.44 4.15 4.54", "Ir -5.87 4.15 6.74", "Ir -3.26 3.40 6.74", "Ir -3.92 6.03 6.75", "Ir 1.30 4.53 6.75", "Ir 1.96 1.89 6.75", "Ir -0.65 2.64 6.75", "Ir -8.49 4.90 6.75", "Ir 0.65 7.16 6.75", "Ir -1.96 7.91 6.75", "Ir -1.30 5.28 6.76", "Ir 3.26 6.41 6.76", "Ir 3.92 3.77 6.76", "Ir 5.87 5.66 6.76", "Ir -5.44 5.65 8.96", "Ir -4.79 3.02 8.96", "Ir 0.44 1.51 8.96", "Ir -2.83 4.90 8.97", "Ir -1.52 9.42 8.97", "Ir -0.87 6.78 8.97", "Ir -7.40 3.77 8.97", "Ir 4.35 5.28 8.97", "Ir -2.17 2.26 8.97", "Ir -3.49 7.54 8.97", "Ir 1.74 6.03 8.98", "Ir 2.40 3.40 8.98", "Ir -0.22 4.14 8.98", "Ir -6.97 5.29 11.17", "Ir -3.70 1.88 11.17", "Ir -0.43 8.29 11.18", "Ir -2.39 6.41 11.18", "Ir -1.08 1.14 11.18", "Ir 5.43 4.15 11.18", "Ir -4.35 4.52 11.20", "Ir -6.30 2.64 11.20", "Ir -5.01 7.15 11.20", "Ir -1.75 3.78 11.20", "Ir 2.82 4.91 11.22", "Ir 0.89 3.02 11.22", "Ir 0.21 5.64 11.22", "Ir 3.93 3.76 13.33", "Ir -0.66 2.63 13.34", "Ir 0.65 7.18 13.34", "Ir -2.60 0.73 13.37", "Ir -5.90 4.17 13.37", "Ir -8.52 4.90 13.37", "Ir -1.95 7.94 13.37", "Ir -3.89 6.04 13.37", "Ir -3.27 3.36 13.38", "Ir 3.28 6.44 13.45", "Ir -1.34 5.28 13.46", "Ir -6.51 6.76 13.46", "Ir 1.31 4.53 13.53", "Ir -10.01 4.54 15.64", "Ir -3.50 1.55 15.71", "Ir -7.37 5.30 15.72", "Ir -2.18 6.78 15.72", "Ir -2.80 4.19 15.79", "Ir -4.82 6.07 15.80", "Ir 2.37 5.66 15.80", "Ir -5.43 3.38 15.80", "Ir 1.74 3.06 15.81", "Ir -0.19 4.91 15.81", "Ir 4.34 3.79 15.84", "Ir 0.45 7.55 15.84", "Ir -0.87 2.29 15.84", "Ir -2.59 8.31 17.96", "Ir -1.97 1.14 17.96", "Ir -8.50 4.18 17.96", "Ir -3.90 3.04 17.97", "Ir -5.88 4.91 17.98", "Ir -3.27 5.69 17.98", "Ir 3.92 5.31 17.98", "Ir 0.65 1.90 17.98", "Ir -0.66 6.43 17.98", "Ir -5.23 7.56 17.99", "Ir -6.53 2.27 17.99", "Ir -1.30 3.79 17.99", "Ir 1.31 4.54 18.03", "Ir -3.70 7.19 20.19", "Ir -6.97 3.79 20.19", "Ir -2.39 2.65 20.19", "Ir -8.93 5.67 20.19", "Ir -3.04 0.02 20.20", "Ir -1.09 7.94 20.20", "Ir -5.00 1.91 20.20", "Ir -6.31 6.42 20.20", "Ir -4.35 4.55 20.20", "Ir 2.84 4.17 20.21", "Ir -1.74 5.31 20.21", "Ir 0.87 6.06 20.22", "Ir 0.21 3.40 20.21", "Ir -5.44 3.41 22.41", "Ir -4.78 6.06 22.41", "Ir -7.41 5.30 22.42", "Ir -2.83 4.16 22.42", "Ir 1.74 3.04 22.42", "Ir -0.22 4.92 22.42", "Ir -8.06 2.66 22.43", "Ir -10.01 4.55 22.43", "Ir -3.48 1.52 22.43", "Ir -2.18 6.81 22.43", "Ir -4.13 8.69 22.43", "Ir 2.40 5.68 22.43", "Ir -0.87 2.28 22.43", "Ir -5.88 4.92 24.59", "Ir -3.27 5.67 24.63", "Ir -6.53 2.29 24.63", "Ir -7.83 6.80 24.64", "Ir -3.91 3.03 24.64", "Ir -5.22 7.57 24.64", "Ir -8.49 4.16 24.65", "Ir 1.31 4.56 24.65", "Ir -1.29 3.78 24.65", "Ir -0.67 6.43 24.65", "Ir -4.56 0.38 24.66", "Ir -1.98 1.15 24.66", "Ir -2.60 8.33 24.66", "Ir -5.01 1.91 26.78", "Ir -3.70 7.17 26.78", "Ir -8.91 5.68 26.79", "Ir -4.38 4.56 26.82", "Ir -6.31 6.41 26.82", "Ir 0.87 6.08 26.82", "Ir -6.94 3.80 26.82", "Ir 0.25 3.40 26.83", "Ir -1.77 5.27 26.83", "Ir -2.39 2.69 26.90", "Ir 2.81 4.16 26.91", "Ir -9.56 3.01 26.92", "Ir -11.53 4.92 26.99", "Ir -5.87 4.94 29.10"]}, "run_times": ["search for the boundary's low forms, on the learned potential NEP89 (in LAMMPS) and the learned potential PET-MAD, 2 runs: 658 to 666 s each on 16 vCPUs (AMD EPYC).", "r²SCAN relaxation of the bulk, in our DFT code (1 atoms): 14 s on 16 vCPUs (AMD EPYC).", "r²SCAN relaxation of one form of the boundary, with single points of it and of the perfect crystal, in our DFT code, 4 runs (156 to 169 atoms): 691 to 1,380 s each on 32 vCPUs (AMD EPYC).", "r²SCAN single points of the bicrystal and the perfect crystal, in our DFT code (169 atoms): 3,469 s on 32 vCPUs (AMD EPYC).", "search for the weakest cut, on the learned potential PET-MAD (169 atoms): 133 s on 16 vCPUs (AMD EPYC).", "r²SCAN relaxation and single point of the cleaved cell, in our DFT code (169 atoms): 2,021 s on 32 vCPUs (AMD EPYC).", "PBEsol relaxation of the bulk, in our DFT code (1 atoms): 16 s on 16 vCPUs (AMD EPYC).", "PBEsol single points of the bicrystal and the perfect crystal, in our DFT code, in which at least one calculation stopped for want of memory: 876 s on 32 vCPUs (AMD EPYC).", "PBEsol single points of the bicrystal and the perfect crystal, in our DFT code (169 atoms): 97 s on one H100.", "PBEsol single point of the cleaved cell, in our DFT code (169 atoms): 566 s on 32 vCPUs (AMD EPYC).", "RPBE relaxation of the bulk, in our DFT code (1 atoms): 12 s on 16 vCPUs (AMD EPYC).", "RPBE single points of the bicrystal and the perfect crystal, in our DFT code (169 atoms): 896 s on 32 vCPUs (AMD EPYC).", "RPBE single point of the cleaved cell, in our DFT code (169 atoms): 623 s on 32 vCPUs (AMD EPYC).", "r²SCAN single points of the bicrystal and the perfect crystal, in our DFT code, in which at least one calculation stopped for want of memory: 1,508 s on 32 vCPUs (AMD EPYC).", "r²SCAN single points of the bicrystal and the perfect crystal, in our DFT code (156 atoms): 177 s on one H100.", "search for the perfect crystal's weakest flat cut, on the learned potential PET-MAD (7 atoms): 18 s on 8 vCPUs (AMD EPYC).", "r²SCAN relaxation and single point of the cleaved cell, in our DFT code (7 atoms): 94 s on 8 vCPUs (AMD EPYC)."]}